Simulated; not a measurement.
{"formula": "CaAs2O6", "space_group": "P-31m", "property": "point defect", "of": {"defect": "Ca vacancy"}, "method": {"name": "HSE06 supercell at one k-point, with the atoms held where r²SCAN left them after a search in PBEsol, and corrected for its size", "program": "VASP 6.6.1, with our DFT code for the band gap and the permittivities, and pydefect 0.10.1 for the correction", "known_error": "This sort of defect wasn't checked systematically, but donors' levels deeper than 0.1 eV were 0.3 eV from measured ones on average, and anion vacancies' 0.5 eV."}, "notes": ["Charges from +4 to −2 were calculated, in a supercell of 72 atoms whose images lie 9.7 Å apart. There, at one mean-value k-point, away from Γ, VASP relaxed 48 defect structures with PBEsol, and then, with r²SCAN, the best at each charge that the defect held. A relaxation stops, often at its first step in the second functional, once it is predicted to gain under 4 meV more in the first or 8 meV in the second, and that gain is counted. One that runs out of steps may have up to 50 meV left. The size correction (after Kumagai and Oba) uses a static permittivity of 7.0 to 11.1 by axis.", "The remaining notes are on the crystal's structure and ground state.", "The gap in r²SCAN is typically 20 to 30% too narrow, by our tests."], "caution": "Some of these results are doubtful; see the notes after them.", "structure": {"cell": {"a": 4.841, "c": 5.098}, "sites": [["Ca", "1a", 0, 0, 0], ["As", "2d", "1/3", "2/3", 0.5], ["O", "6k", 0.3769, 0, 0.2981]], "relaxed_in": "r²SCAN", "starting_structure": "a calculated one from the Materials Project"}, "values": {"stable_charges": null, "transition_levels": null}, "ground_state": {"method": "r²SCAN", "program": "our DFT code", "energy_above_hull_meV_per_atom": 0, "magnetic_order": "none"}, "notes_on_the_results": {"notes": ["VASP then ran HSE06 on seven of the defect's structures and on the perfect cell, with the atoms held. Those are the states that were stable in r²SCAN or might become so, and the hybrid hasn't tested any other charge. The valence-band top is the perfect cell's highest level, moved by r²SCAN's step from its k-point to the true top, and the gap of 5.7 eV is HSE06's by our DFT code.", "Its levels in HSE06 aren't settled, since not every run finished soundly.", "Counting from the valence-band top, the study from r²SCAN's energies, in the same gap, has (+4/+3) at 0.23 eV; (+3/+2) at 0.84 eV; (+2/−2) unsettled at 1.87 eV. Not all of that study's levels are settled.", "These further numbers aren't settled. By HSE06's own states, at +4, +3, +2, +1, −1 and −2, (+3/+2) lies 0.61 eV above the valence-band top, the metastable (−1/−2) lies 1.31 eV above the valence-band top and (+2/−2) lies 1.96 eV above the valence-band top."]}, "run_times": {"this_property": ["Our DFT code, r²SCAN single point (9 atoms, 5×5×5 k-mesh): 6 s on 4 vCPUs (AMD EPYC).", "Our DFT code, HSE06 single point with band energies (9 atoms, 4×4×4 k-mesh, bands at 4 k-points): 21 s on 16 vCPUs (AMD EPYC).", "Our DFT code, r²SCAN single point with band energies (9 atoms, 6×6×6 k-mesh, bands at 4 k-points): 7 s on 4 vCPUs (AMD EPYC).", "Our DFT code, r²SCAN DFPT Γ-point phonons, permittivity and Born charges with their ground state (9 atoms, 5×5×5 k-mesh, further k-points of its own for the field's response): 11 s on 16 vCPUs (AMD EPYC).", "pydefect, finite-size charge corrections, 63 runs: 2 to 6 s each on 4 vCPUs, summing to 3.0 min.", "Its runs, timed or not, include those on the perfect crystal, and the semilocal search for the defect's structures."]}}